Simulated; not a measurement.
{"formula": "K2FeP2S6", "space_group": "P2_1/c", "property": "orbital make-up of the electronic states", "method": {"name": "r²SCAN, with Löwdin's projections of the states", "program": "our DFT code", "known_error": "In our tests on 61 crystals, our DFT code and VASP agreed within 0.05 eV on a centre and 1 point on a share nine times in ten, but another choice of orbitals often changes a share by 10 to 60% of itself, and typically moves a centre by 0.1 eV, or by 0.3 for an early metal's d and 0.7 for a metal's p."}, "notes": ["Our DFT code projects the states on free atoms' orbitals, made orthogonal by Löwdin's method, and our own script averages over energy, so counts and shares are approximate.", "A shell's centre is the mean energy of the middle 80% of its filled states, over all its element's atoms, and its marks are the means around their 10% and 90% points. Its count includes its share of the bonds, so a formally empty shell has one too.", "Energies are from the valence-band top, and states are counted down to −12 eV, or −17 for K 3p, P 3p and S 3p. A shell may have gaps between its marks, so its centre is a mean and needn't be a level. Weight in a distant band can pull a mark far out, and the centre too.", "The shares of the highest filled and the lowest empty state are means over any states that are degenerate with them. Those within 0.3 eV can differ, since a flatter band nearby can outweigh that state.", "The rest of the states lies in shells that aren't named, such as most elements' outer s, or in no orbital, as between the atoms. Most metals' empty p shells aren't projected on, so their neighbours' counts and shares take in part of that weight.", "The remaining notes are on the crystal's structure and ground state.", "r²SCAN can choose the wrong magnetic order, or give one to a crystal that really has none."], "caution": "The crystal's structure or ground state is in some doubt; see the notes after the results.", "values": {"filled_shells": {"K 3p": {"electrons_per_atom": 6.0, "centre_eV": -13.88, "lower_mark_eV": -14.0, "upper_mark_eV": -13.6}, "Fe 3d": {"electrons_per_atom": 6.3, "centre_eV": -2.9, "lower_mark_eV": -4.5, "upper_mark_eV": -0.2}, "P 3p": {"electrons_per_atom": 2.9, "centre_eV": null, "lower_mark_eV": null, "upper_mark_eV": -3.4}, "S 3p": {"electrons_per_atom": 4.7, "centre_eV": -3.0, "lower_mark_eV": -6.4, "upper_mark_eV": -1.2}}, "shares_within_0.3_eV_of_the_valence_band_top_percent": {"Fe 3d": 88, "S 3p": 7, "P 3p": 1, "the rest": 4}, "shares_within_0.3_eV_of_the_conduction_band_bottom_percent": {"Fe 3d": 86, "S 3p": 8, "P 3p": 2, "the rest": 5}, "shares_of_the_highest_filled_state_percent": {"Fe 3d": 89, "S 3p": 6, "P 3p": 1, "the rest": 4}, "shares_of_the_lowest_empty_state_percent": {"Fe 3d": 81, "S 3p": 9, "P 3p": 3, "the rest": 7}}, "structure": {"cell": {"a": 6.042, "b": 12.295, "c": 8.55, "beta": 121.59}, "sites": [["K", "4e", 0.3224, 0.1885, 0.5377], ["Fe", "2a", 0, 0, 0], ["P", "4e", 0.346, 0.5325, 0.3654], ["S", "4e", 0.0696, 0.0841, 0.7566], ["S", "4e", 0.1984, 0.663, 0.4244], ["S", "4e", 0.4493, 0.0601, 0.2576]], "relaxed_in": "r²SCAN", "starting_structure": "a measured one from the Crystallography Open Database"}, "ground_state": {"method": "r²SCAN", "program": "our DFT code", "energy_above_hull_meV_per_atom": 0, "magnetic_order": "antiferromagnetic"}, "notes_on_the_results": {"notes": ["Part of P 3p lies far down, among the s bands, which pull its lower mark down to −13.8 eV, and can pull its centre too, which comes out at −7.90 eV, so neither is given as a value.", "The highest energy at which K 3p holds most of the states is −13.69 eV, with no empty range between that and the next filled states.", "The remaining notes are on the crystal's structure and ground state.", "Without a U, the gap in r²SCAN of a compound with moments on an open d shell can be several times too narrow."]}, "run_times": {"this_property": ["Our DFT code, r²SCAN single point with density of states (44 atoms, 3×3×3 k-mesh, 210-point k-mesh for the density of states, spin-polarised): 5.6 min on 16 vCPUs (AMD EPYC)."]}}